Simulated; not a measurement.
{"material": "amorphous SiO₂/largely crystalline HfO₂ with an oxide layer of 75% V and 25% Sn", "family": "dipole layers between amorphous silica and largely crystalline hafnia", "design": {"dopant": "Sn", "codopant": "V", "share": 75}, "added_cations_1e14_per_cm2": {"Sn": 1.81, "V": 5.44}, "method": "Learned potentials made this structure. NEP89 quenched the two films, and PET-MAD relaxed them, and then, with every mass set to 25 u, melted the middle of the stack at 5000 K, held it at 3200 K for 4.5 ps, cooled it to 1400 K in 9 ps and then to 100 K, and relaxed it. r²SCAN at 500 eV (PAW, Γ point, dipole correction) then relaxed it for up to 12 steps, towards 0.12 eV/Å. Atoms tagged 0 stayed where the potentials put them, and those tagged 2 moved as one body. The undoped stacks' and crystalline oxides' values were calculated beforehand in the DFT code, with the same PAW files. A threshold shift is the vacuum step of a blank, which is the same stack with a layer of HfO₂, less this stack's.", "check_against_measurements": "This method missed its check: for six elements, differences between mean shifts were 0.32 V off, where 0.25 was allowed and predicting no change gives 0.44. That supports a large change's direction, and not its size. The other quantities are unchecked. No measured shift was compared for Sn. No measured shift was compared for V.", "limits": "There is no silicon channel, gate metal or fixed charge, and the layer was put at the interface by hand. The potentials have no explicit long-range electrostatics. PET-MAD's energies favour large dipoles more than r²SCAN's do, so it probably exaggerates differences between layers. The slab's free faces can set its gap. The melt's height is fixed by an assumed volume for each oxide, which the added thickness mostly repeats.", "note": "This is one small glass. Its step scatters from glass to glass by 0.6 to 1.2 V, depending on the layer, so only the mean of many is a prediction. A state's shares are as the DFT code divides it among the atoms, and another division would give other shares.", "zero_of_the_shifts": "The blank only adds HfO₂ to HfO₂, which should shift nothing, yet its vacuum step lies 0.26 ± 0.05 V from that of the stack with no layer, for an unknown cause. So the zero of these shifts is unsure by about that much, and those from the blank were mostly more negative than the measured ones. This layer's mean shift is negative from the blank and positive from the stack with no layer, so the calculation doesn't show which way it moves a threshold.", "threshold_shift_of_all_cells_V": {"mean": -0.144, "standard_error": 0.078, "cells": 119, "mean_from_the_stack_with_no_layer": 0.134}, "r2SCAN": {"vacuum_step_hafnia_less_silica_eV": -1.016, "slab_gap_eV": 2.309, "highest_filled_state_shares": {"O": 0.96, "Si": 0.0, "Hf": 0.04, "V": 0.0, "Sn": 0.0}, "lowest_empty_state_shares": {"O": 0.25, "Si": 0.0, "Hf": 0.03, "V": 0.71, "Sn": 0.0}, "threshold_shift_V": -0.825, "largest_force_left_eV_per_angstrom": 0.11, "dopants": {"Sn": {"effective_coordination_number": 4.88, "oxygen_bond_angstrom": 1.999, "share_of_its_oxygens_on_Si": 0.4, "share_of_its_oxygens_on_Hf": 0.4}, "V": {"effective_coordination_number": 3.79, "oxygen_bond_angstrom": 1.725, "share_of_its_oxygens_on_Si": 0.13, "share_of_its_oxygens_on_Hf": 0.57}}, "Si_O_Si_bridges": 44, "oxygens_on_one_Si": 8, "O_O_bonds": 0}, "structure_from_the_learned_potentials": {"cell_angstrom": [10.5, 10.5, 30.0], "elements": "O Si O Si O O Si Si O Si O Si O O O O Si O O O O Si Si O O O Si O O O O O Si O O O O Si O O O O Si O O Si Si Si O O O Si O O Si O O O O O O Si Si O O O O O Si Si Si Si O Hf O O Hf O O O Hf Hf O O O Hf O Hf O Hf O O Hf O O O O Hf O O O O O Hf Hf O O Hf Hf O O Hf Hf O Hf O O Hf O O O O O O O O Hf O Hf O Hf O O O O O O Hf O O O Hf Hf Hf O O O O O V O O O O Sn V V V O O O O V O O Sn O O V O O", "tags": "001110000111110001010111100110010101011101101011111100110110000000000011112222222112121111212222121111112121222222222121111222211122121211112111111111111111111111111111111", "positions_angstrom": [[10.264, 2.8, 5.442], [2.263, 7.018, 6.986], [2.968, 4.598, 12.713], [6.153, 1.924, 13.161], [3.206, 10.125, 14.253], [3.798, 2.827, 8.231], [10.419, 5.594, 7.481], [8.931, 3.667, 5.95], [3.517, 6.931, 5.983], [3.886, 5.923, 12.382], [4.69, 1.004, 10.127], [4.29, 2.531, 9.764], [7.74, 4.182, 11.487], [4.024, 8.96, 9.894], [2.628, 7.058, 8.566], [5.298, 7.05, 7.807], [6.586, 6.3, 8.399], [6.839, 2.713, 14.434], [7.691, 7.498, 8.464], [8.773, 7.098, 10.807], [1.378, 5.684, 6.803], [10.241, 0.657, 12.265], [4.755, 10.379, 14.749], [8.939, 2.479, 9.858], [0.578, 0.433, 10.875], [4.754, 1.205, 6.29], [3.985, 2.627, 6.627], [7.296, 8.099, 13.406], [0.681, 0.262, 13.512], [5.816, 10.239, 8.26], [1.142, 0.468, 6.072], [5.408, 5.407, 12.145], [9.658, 3.0, 8.512], [1.683, 1.234, 15.708], [2.437, 2.69, 6.078], [2.47, 2.06, 13.299], [10.167, 6.987, 8.258], [6.27, 4.687, 10.97], [5.537, 3.509, 10.123], [6.439, 9.501, 10.716], [7.506, 3.908, 5.164], [1.486, 8.439, 10.518], [5.254, 10.019, 9.786], [3.308, 9.922, 7.382], [9.677, 2.205, 12.297], [5.055, 7.336, 6.22], [0.542, 9.63, 9.938], [9.071, 7.602, 9.281], [6.423, 5.877, 9.911], [7.167, 1.76, 11.905], [9.49, 9.145, 9.645], [3.329, 3.047, 12.397], [1.452, 8.335, 6.478], [1.031, 9.946, 8.478], [2.902, 7.801, 9.992], [3.084, 2.872, 10.799], [5.306, 8.948, 5.996], [3.375, 6.693, 11.064], [4.893, 2.834, 12.736], [5.923, 6.235, 5.354], [10.247, 4.506, 8.664], [1.723, 9.815, 7.057], [6.281, 4.722, 5.925], [6.855, 5.044, 7.415], [4.933, 3.802, 5.997], [8.547, 2.899, 7.333], [9.44, 5.187, 6.26], [0.447, 2.175, 7.927], [0.943, 2.064, 6.357], [4.836, 10.209, 6.954], [2.034, 0.79, 14.206], [8.402, 2.686, 11.387], [3.968, 2.577, 20.864], [0.488, 9.303, 19.431], [0.605, 6.376, 24.772], [0.6, 8.818, 24.834], [9.354, 2.43, 24.411], [2.351, 6.425, 22.814], [4.1, 6.375, 24.771], [2.352, 1.178, 22.83], [2.351, 7.671, 24.403], [4.169, 3.869, 19.419], [9.318, 5.104, 19.232], [9.351, 9.15, 23.021], [9.966, 5.613, 16.445], [5.854, 2.43, 24.412], [4.542, 1.077, 15.842], [5.864, 1.349, 20.82], [2.498, 9.709, 19.753], [2.353, 6.403, 20.661], [5.848, 6.429, 22.813], [1.6, 7.121, 15.687], [0.604, 5.013, 23.296], [2.352, 3.896, 23.014], [7.603, 8.818, 24.836], [0.602, 3.575, 24.83], [7.544, 2.621, 20.989], [9.352, 7.674, 24.404], [7.592, 5.364, 21.102], [9.214, 2.615, 19.143], [8.012, 10.386, 14.658], [5.899, 2.622, 19.007], [7.732, 7.833, 20.408], [9.444, 6.602, 20.57], [4.102, 10.265, 23.312], [2.862, 7.332, 18.726], [9.355, 6.426, 22.817], [2.273, 0.495, 17.415], [7.603, 10.266, 23.314], [5.854, 3.901, 23.017], [7.603, 1.133, 24.789], [2.352, 2.428, 24.412], [0.602, 10.265, 23.312], [9.356, 3.896, 23.012], [7.605, 5.012, 23.293], [0.605, 1.131, 24.788], [4.1, 8.816, 24.832], [7.584, 3.938, 19.436], [4.103, 1.13, 24.787], [7.401, 3.917, 17.1], [4.21, 0.138, 21.226], [3.948, 7.76, 20.921], [3.549, 1.99, 18.276], [5.853, 9.154, 23.024], [7.606, 3.575, 24.827], [5.853, 1.182, 22.83], [5.851, 7.672, 24.403], [4.136, 5.258, 21.119], [9.289, 1.311, 20.718], [0.863, 3.565, 17.43], [4.102, 5.012, 23.295], [2.351, 9.151, 23.021], [9.956, 7.608, 18.675], [9.353, 1.177, 22.831], [7.543, 0.077, 21.246], [7.6, 6.378, 24.767], [3.571, 5.371, 16.136], [2.37, 1.114, 20.711], [0.559, 5.245, 21.109], [1.327, 4.555, 14.859], [4.101, 3.573, 24.828], [0.42, 3.805, 19.457], [10.424, 7.652, 16.72], [5.832, 6.636, 20.659], [7.556, 8.883, 17.775], [1.125, 1.045, 18.911], [0.691, 2.514, 20.928], [2.332, 4.721, 19.325], [5.578, 0.455, 13.472], [2.599, 5.907, 15.007], [9.417, 2.922, 15.572], [0.51, 10.494, 21.208], [8.861, 8.122, 15.677], [5.583, 8.13, 19.221], [5.334, 1.082, 17.651], [0.144, 4.138, 16.041], [3.858, 8.583, 19.217], [7.476, 9.291, 19.295], [9.114, 10.176, 19.382], [3.619, 6.746, 13.746], [9.048, 10.112, 12.232], [7.211, 1.336, 16.805], [7.461, 8.937, 14.929], [4.034, 9.854, 17.82], [0.977, 9.328, 17.39], [7.915, 8.686, 11.652], [6.243, 0.128, 19.175], [5.808, 5.163, 19.243], [7.71, 2.727, 15.989], [0.727, 7.743, 20.772], [5.675, 9.18, 15.366]]}, "structure_after_r2SCAN": {"cell_angstrom": [10.5, 10.5, 30.0], "elements": "O Si O Si O O Si Si O Si O Si O O O O Si O O O O Si Si O O O Si O O O O O Si O O O O Si O O O O Si O O Si Si Si O O O Si O O Si O O O O O O Si Si O O O O O Si Si Si Si O Hf O O Hf O O O Hf Hf O O O Hf O Hf O Hf O O Hf O O O O Hf O O O O O Hf Hf O O Hf Hf O O Hf Hf O Hf O O Hf O O O O O O O O Hf O Hf O Hf O O O O O O Hf O O O Hf Hf Hf O O O O O V O O O O Sn V V V O O O O V O O Sn O O V O O", "tags": "001110000111110001010111100110010101011101101011111100110110000000000011112222222112121111212222121111112121222222222121111222211122121211112111111111111111111111111111111", "positions_angstrom": [[10.264, 2.8, 5.442], [2.263, 7.018, 6.986], [2.881, 4.512, 12.671], [6.084, 1.861, 13.162], [3.128, 10.047, 14.213], [3.798, 2.827, 8.231], [10.419, 5.594, 7.481], [8.931, 3.667, 5.95], [3.517, 6.931, 5.983], [3.788, 5.851, 12.402], [4.679, 0.975, 10.118], [4.256, 2.497, 9.766], [7.669, 4.15, 11.508], [4.018, 8.928, 9.897], [2.628, 7.058, 8.566], [5.298, 7.05, 7.807], [6.586, 6.3, 8.399], [6.756, 2.62, 14.452], [7.691, 7.498, 8.464], [8.778, 7.091, 10.801], [1.378, 5.684, 6.803], [10.17, 0.611, 12.267], [4.665, 10.294, 14.734], [8.919, 2.496, 9.862], [0.526, 0.413, 10.887], [4.754, 1.205, 6.29], [3.985, 2.627, 6.627], [7.204, 7.97, 13.373], [0.602, 0.199, 13.507], [5.816, 10.239, 8.26], [1.142, 0.468, 6.072], [5.327, 5.377, 12.15], [9.658, 3.0, 8.512], [1.589, 1.098, 15.726], [2.437, 2.69, 6.078], [2.406, 1.989, 13.321], [10.167, 6.987, 8.258], [6.21, 4.676, 10.979], [5.475, 3.502, 10.138], [6.422, 9.468, 10.712], [7.506, 3.908, 5.164], [1.472, 8.438, 10.519], [5.243, 9.993, 9.778], [3.308, 9.922, 7.382], [9.603, 2.155, 12.305], [5.055, 7.336, 6.22], [0.528, 9.625, 9.933], [9.073, 7.606, 9.275], [6.402, 5.863, 9.913], [7.104, 1.724, 11.901], [9.485, 9.145, 9.624], [3.259, 2.961, 12.39], [1.452, 8.335, 6.478], [1.031, 9.946, 8.478], [2.883, 7.783, 10.005], [3.026, 2.772, 10.792], [5.306, 8.948, 5.996], [3.306, 6.671, 11.096], [4.825, 2.77, 12.735], [5.923, 6.235, 5.354], [10.247, 4.506, 8.664], [1.723, 9.815, 7.057], [6.281, 4.722, 5.925], [6.855, 5.044, 7.415], [4.933, 3.802, 5.997], [8.547, 2.899, 7.333], [9.44, 5.187, 6.26], [0.447, 2.175, 7.927], [0.943, 2.064, 6.357], [4.836, 10.209, 6.954], [1.957, 0.708, 14.211], [8.342, 2.656, 11.388], [3.733, 2.415, 20.888], [0.252, 9.143, 19.456], [0.367, 6.217, 24.818], [0.362, 8.658, 24.88], [9.116, 2.271, 24.457], [2.112, 6.266, 22.86], [3.862, 6.216, 24.817], [2.114, 1.018, 22.876], [2.113, 7.512, 24.449], [3.938, 3.722, 19.454], [9.093, 4.944, 19.283], [9.113, 8.991, 23.067], [9.853, 5.414, 16.525], [5.616, 2.27, 24.458], [4.436, 0.964, 15.847], [5.626, 1.184, 20.859], [2.266, 9.564, 19.773], [2.115, 6.244, 20.717], [5.61, 6.27, 22.859], [1.42, 6.98, 15.701], [0.366, 4.853, 23.342], [2.114, 3.736, 23.06], [7.364, 8.659, 24.882], [0.364, 3.415, 24.876], [7.298, 2.463, 21.034], [9.113, 7.514, 24.45], [7.355, 5.203, 21.145], [8.993, 2.452, 19.211], [7.934, 10.217, 14.678], [5.675, 2.476, 19.033], [7.51, 7.661, 20.46], [9.213, 6.438, 20.618], [3.864, 10.105, 23.358], [2.647, 7.183, 18.778], [9.116, 6.266, 22.863], [2.069, 0.334, 17.467], [7.365, 10.106, 23.36], [5.615, 3.741, 23.063], [7.365, 0.973, 24.835], [2.114, 2.268, 24.458], [0.364, 10.105, 23.359], [9.118, 3.736, 23.058], [7.367, 4.853, 23.339], [0.367, 0.971, 24.834], [3.862, 8.657, 24.878], [7.358, 3.777, 19.487], [3.865, 0.971, 24.833], [7.212, 3.764, 17.131], [3.99, -0.043, 21.248], [3.7, 7.622, 20.98], [3.341, 1.846, 18.288], [5.615, 8.995, 23.07], [7.367, 3.416, 24.873], [5.614, 1.022, 22.876], [5.613, 7.513, 24.449], [3.911, 5.108, 21.157], [9.057, 1.135, 20.766], [0.72, 3.362, 17.512], [3.864, 4.852, 23.341], [2.113, 8.991, 23.067], [9.735, 7.44, 18.705], [9.115, 1.017, 22.877], [7.301, -0.096, 21.29], [7.362, 6.218, 24.813], [3.44, 5.312, 16.24], [2.136, 0.952, 20.763], [0.328, 5.083, 21.159], [1.25, 4.398, 14.943], [3.863, 3.414, 24.874], [0.194, 3.644, 19.517], [10.237, 7.473, 16.766], [5.613, 6.478, 20.709], [7.338, 8.714, 17.823], [0.9, 0.875, 18.949], [0.48, 2.35, 20.975], [2.102, 4.571, 19.384], [5.513, 0.389, 13.479], [2.474, 5.789, 15.074], [9.29, 2.758, 15.652], [0.279, 10.331, 21.248], [8.672, 7.93, 15.723], [5.369, 7.997, 19.291], [5.135, 0.936, 17.679], [0.043, 3.949, 16.106], [3.632, 8.432, 19.301], [7.24, 9.119, 19.343], [8.888, 10.007, 19.438], [3.498, 6.613, 13.798], [8.976, 10.062, 12.237], [7.025, 1.182, 16.821], [7.332, 8.785, 14.926], [3.84, 9.709, 17.861], [0.773, 9.158, 17.422], [7.866, 8.626, 11.666], [6.051, -0.004, 19.199], [5.582, 5.021, 19.287], [7.57, 2.581, 16.038], [0.506, 7.578, 20.803], [5.554, 9.066, 15.33]]}, "run_times": ["melt and quench of 2 cells with the learned potential PET-MAD, 64 runs (171 atoms): 2,137 to 6,844 s each on 4 vCPUs (AMD EPYC, Intel Xeon).", "r²SCAN relaxation, 128 runs (171 atoms): 112 to 1,856 s each on 16 vCPUs (AMD EPYC, Intel Xeon).", "HSE06 single point, 4 runs (171 atoms): 634 to 1,281 s each on 16 vCPUs (AMD EPYC, Intel Xeon)."]}